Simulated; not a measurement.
{"formula": "Cd3O2S", "space_group": "Cc", "property": "second-order optical susceptibility", "method": {"name": "r²SCAN perturbation theory to third order, for the electrons at low frequency with the ions held", "program": "The DFT code, with our own scripts for the figures over directions", "known_error": "The error of these figures isn't known, since our tests against measurement counted no such run."}, "notes": ["The response has local fields but no excitons, and keeps r²SCAN's own gap, which is about 0.4 eV on its k-mesh, though a mesh can miss the band edges.", "The remaining notes are on the crystal's structure and ground state.", "The gap of an oxide of Zn, Cd, In or tetravalent Sn in r²SCAN is often half the real one."], "caution": "Some of these results are doubtful; see the notes after them.", "structure": {"cell": {"a": 6.493, "b": 11.371, "c": 6.449, "beta": 108.76}, "sites": [["Cd", "4a", 0, 0.0804, 0], ["Cd", "4a", 0.0561, 0.2263, 0.5059], ["Cd", "4a", 0.0568, 0.3956, 0.0427], ["O", "4a", 0.4116, 0.2587, 0.6427], ["O", "4a", 0.4101, 0.4185, 0.1387], ["S", "4a", 0.4112, 0.0903, 0.1324]], "relaxed_in": "r²SCAN", "starting_structure": "a calculated one from the Alexandria database"}, "values": {"powder_d_pm_per_V": null, "largest_d_with_pump_and_harmonic_polarised_alike_pm_per_V": null}, "ground_state": {"method": "r²SCAN", "program": "dft", "energy_above_hull_meV_per_atom": 88, "magnetic_order": "none"}, "notes_on_the_results": {"notes": ["This run failed a check, so its figures are only in these notes, as calculated, and aren't given as values. In r²SCAN the least direct gap is only 0.42 eV, under our limit of 0.7 eV, below which a response of third order depends strongly on the gap, and may not be converged.", "d = χ⁽²⁾/2 in pm/V, with x along a, y along b and z normal to both: d₃₃ = +103, d₁₁ = −52.3, d₁₂ = +47.6, d₃₁ = −37.1, d₃₂ = −32.2, d₁₃ = +0.06, and symmetry gives the rest.", "Kurtz and Perry's root mean square over orientations, as for a powder, is 57.7 pm/V. With the pump and its harmonic polarised alike, d reaches 103 pm/V, along z.", "The electrons' refractive index at low frequency is 2.538 for light polarised along b; 2.538 at θ = 53° from z and φ = 0° from x; 2.604 at θ = 37° from z and φ = 180° from x (x lies along a, and z is normal to a and b). Miller's ratio, the powder's d over the cube of the mean susceptibility of 5.55, is 0.337 pm/V. The run bounds its own numerical error at 0.39 pm/V in an entry of d."]}, "run_times": {"this_property": ["r²SCAN DFPT Raman tensors and χ⁽²⁾ with their ground state (12 atoms, 4×4×4 k-mesh, 7×7×7 k-mesh for the density and further k-points of its own for the field's response): 25 min on 16 vCPUs (AMD EPYC)."]}}